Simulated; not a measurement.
{"formula": "PtSnSe4", "space_group": "C2/m", "property": "Seebeck coefficient against doping and temperature", "of": {"carriers": "holes"}, "method": {"name": "Boltzmann equation at a constant relaxation time, on HSE06's bands with spin–orbit coupling, as our own script fitted them to its levels and r²SCAN's", "program": "The DFT code and BoltzTraP2 26.3.1", "known_error": "In our tests on 16 doped crystals with gaps under 1 eV in r²SCAN, it missed 66 measured coefficients by 20 μV/K in the median, and nine in ten by under 70."}, "notes": ["BoltzTraP2 interpolated the bands from 599 k-points that symmetry leaves distinct, and misses further points near the edges by about 2 meV.", "Each mass is that of one parabolic band with as many holes and the same conductivity or Seebeck coefficient. Those are of the holes alone, and count the undoped crystal's own among them.", "The values without an axis are for grains of all orientations side by side. In so low a symmetry the axes are the conductivity's principal ones, which are found anew at each doping and temperature.", "While one sign of carrier conducts, the coefficient depends on how the relaxation time changes with energy, and not on its length. The second set of values has scattering in proportion to the density of states, which in doped crystals missed measurements by more, nearly always falling short, and sometimes had the wrong sign.", "Doping only moves the Fermi level in the static crystal's bands, which is crude at 10²¹ per cm³. Phonon drag and polarons are left out, and whether the crystal can be so doped or so heated isn't calculated."], "caution": "Some of these results are doubtful; see the notes after them.", "values": {"net_doping_per_cm3": [1e+18, 1e+19, 1e+20, 1e+21], "seebeck_coefficient_microvolt_per_K": {"300 K": [390, 201, 69, 27], "600 K": [489, 295, 131, 51], "900 K": [513, 360, 183, 75]}, "seebeck_coefficient_with_scattering_by_density_of_states_microvolt_per_K": {"300 K": [337, 151, 31, -18], "600 K": [426, 232, 72, -27], "900 K": [473, 286, 109, -18]}, "seebeck_coefficient_by_axis_microvolt_per_K": {"best conducting": {"300 K": [385, 195, 62, 12], "600 K": [478, 284, 118, 22], "900 K": [520, 341, 162, 37]}, "second": {"300 K": [400, 210, 88, 45], "600 K": [501, 307, 165, 82], "900 K": [512, 409, 232, 113]}, "third": {"300 K": [410, 221, 75, 24], "600 K": [524, 330, 140, 51], "900 K": [489, 371, 193, 80]}}, "conductivity_over_relaxation_time_1e18_per_ohm_m_s": {"300 K": [0.078, 0.76, 6.0, 38], "600 K": [0.067, 0.65, 5.7, 36], "900 K": [0.062, 0.57, 5.2, 32]}, "conductivity_over_relaxation_time_by_axis_1e18_per_ohm_m_s": {"best conducting": {"300 K": [0.17, 1.6, 12, 48], "600 K": [0.13, 1.3, 11, 44], "900 K": [0.11, 1.1, 9.1, 40]}, "second": {"300 K": [0.036, 0.35, 3.3, 44], "600 K": [0.033, 0.33, 3.4, 41], "900 K": [0.038, 0.34, 3.6, 38]}, "third": {"300 K": [0.031, 0.31, 3.1, 22], "600 K": [0.032, 0.33, 3.0, 21], "900 K": [0.033, 0.3, 2.8, 19]}}, "undoped_seebeck_coefficient_microvolt_per_K": {"600 K": 164, "900 K": 115}, "undoped_seebeck_coefficient_with_scattering_by_density_of_states_microvolt_per_K": {"600 K": 690, "900 K": 498}, "undoped_seebeck_coefficient_by_axis_microvolt_per_K": {"best conducting": {"600 K": 618, "900 K": 418}, "second": {"600 K": -308, "900 K": -187}, "third": {"600 K": -263, "900 K": -125}}, "undoped_conductivity_over_relaxation_time_1e18_per_ohm_m_s": {"600 K": 0.00042, "900 K": 0.02}, "undoped_conductivity_over_relaxation_time_by_axis_1e18_per_ohm_m_s": {"best conducting": {"600 K": 0.00062, "900 K": 0.029}, "second": {"600 K": 0.00032, "900 K": 0.018}, "third": {"600 K": 0.00031, "900 K": 0.014}}, "undoped_carriers_of_each_sign_per_cm3": {"600 K": 3900000000000000.0, "900 K": 2.2e+17}, "fermi_level_below_the_valence_band_top_eV": {"300 K": [-0.05, 0.01, 0.14, 0.48], "600 K": [-0.17, -0.04, 0.12, 0.45], "900 K": [-0.31, -0.13, 0.09, 0.42]}, "conductivity_mass_in_electron_masses": {"300 K": [0.36, 0.37, 0.47, 0.74], "600 K": [0.42, 0.43, 0.5, 0.79], "900 K": [0.49, 0.49, 0.54, 0.87]}, "seebeck_mass_in_electron_masses": {"300 K": [0.45, 0.45, 0.51, 0.91], "600 K": [0.48, 0.49, 0.55, 0.85], "900 K": [0.54, 0.55, 0.6, 0.87]}, "highest_power_factor_over_relaxation_time_1e10_W_per_m_K2_s": {"300 K": 3.3, "600 K": 10, "900 K": 20}, "doping_at_that_power_factor_per_cm3": {"300 K": 2e+19, "600 K": 6e+20, "900 K": 4e+20}, "seebeck_coefficient_at_that_power_factor_microvolt_per_K": {"300 K": 143, "600 K": 63, "900 K": 106}, "with_a_coefficient_of_at_least_100_microvolt_per_K": {"highest_power_factor_over_relaxation_time_1e10_W_per_m_K2_s": {"600 K": 9.9}, "doping_at_that_power_factor_per_cm3": {"600 K": 2e+20}, "seebeck_coefficient_at_that_power_factor_microvolt_per_K": {"600 K": 101}}, "gap_of_these_bands_eV": 0.99}, "structure": {"cell": {"a": 11.817, "b": 3.775, "c": 6.51, "beta": 100.85}, "sites": [["Pt", "2a", 0, 0, 0], ["Sn", "2d", 0, 0.5, 0.5], ["Se", "4i", 0.129, 0, 0.3553], ["Se", "4i", 0.3808, 0, 0.1054]], "relaxed_in": "r²SCAN+rVV10", "starting_structure": "a calculated one from the Open Quantum Materials Database"}, "ground_state": {"method": "r²SCAN+rVV10", "program": "dft", "energy_above_hull_meV_per_atom": 7, "magnetic_order": "none"}, "notes_on_the_results": {"notes": ["The bands are r²SCAN's, corrected by a fit to HSE06's own levels at 48 k-points. Near the edges the fit misses a point that is left out of it by about 8 meV, on average.", "The bands have a gap of 0.99 eV, against a gap of 0.74 eV in r²SCAN with spin–orbit coupling. HSE06 was made self-consistent on a thin k-mesh, which can widen a narrow gap by about 0.05 eV.", "Within 0.3 eV of their top, the valence bands have maxima at Γ (one valley).", "The undoped crystal's own electrons and holes change the coefficient by 10 μV/K or more up to 10¹⁸ per cm³ at 900 K, and the second set's often at heavier doping and lower temperature too. Those values hang on the gap, and on giving electrons and holes the same relaxation time.", "The undoped values hang on the gap, and the coefficient above all on the assumption that electrons and holes have the same relaxation time. At 600 K they hold only for a perfect crystal, since a real one's defects can outnumber so few carriers. At 300 K the gap is too wide for the sums to give them.", "The highest power factor is sought among the dopings of 10¹⁷ to 10²¹ per cm³ that give the coefficient the carriers' own sign, and leave the Fermi level within 0.5 eV of the gap. At 600 K its coefficient is under 100 μV/K in size, so the carriers' own conduction of heat would leave a poor thermoelectric.", "The remaining notes are on the crystal's structure and ground state.", "The crystal's relaxation began in space group P-1 with 6 atoms in the primitive cell, and ended within 0.03 Å of the higher symmetry of space group C2/m.", "The crystal lies 7 meV per atom above another structure of this formula, one from our own calculations in space group P-1.", "At its size, the gap in r²SCAN+rVV10 is typically 20 to 40% too narrow, by our tests, and can be under half the real one."]}, "run_times": {"this_property": ["r²SCAN single point, 2 runs (6 atoms): 6 s (72 k-points) and 12 s (288 k-points) on 4 vCPUs (AMD EPYC).", "r²SCAN single point with band energies (6 atoms, 160 k-points, bands at 238 k-points): 9 s on 16 vCPUs (AMD EPYC).", "r²SCAN single point with band energies, 2 runs (6 atoms, 160 k-points): 9 s (bands at 30 k-points) and 12 s (bands at 48 k-points) on 4 vCPUs (AMD EPYC).", "r²SCAN+SOC single point with band energies, 9 runs (6 atoms, 128 k-points): from 9 s (bands at 12 k-points) to 22 s (bands at 102 k-points) on 16 vCPUs (AMD EPYC), summing to 2.4 min.", "Gaussian-process model of a hybrid's correction to the bands, 3 runs: 1 to 2 s each on 4 vCPUs (AMD EPYC), summing to 5 s.", "HSE06+SOC single point with band energies, 2 runs (6 atoms, 30 k-points, light settings): 43 s (bands at 16 k-points) and 44 s (bands at 20 k-points) on 16 vCPUs (AMD EPYC).", "BoltzTraP2, band interpolation and Boltzmann transport (6 atoms, 7 bands, 599 irreducible k-points): 10 s on 4 vCPUs (AMD EPYC).", "BoltzTraP2, band interpolation and search for valleys (6 atoms, 7 bands, 599 irreducible k-points): 8 s on 4 vCPUs (AMD EPYC).", "Together these used 68 vCPU-minutes."]}}